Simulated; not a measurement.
{"formula": "YSn3", "space_group": "Pm-3m", "property": "orbital make-up of the electronic states", "method": {"name": "r²SCAN, with Löwdin's projections of the states", "program": "our DFT code", "known_error": "In our tests on 61 crystals, our DFT code and VASP agreed within 0.05 eV on a centre and 1 point on a share nine times in ten, but another choice of orbitals often changes a share by 10 to 60% of itself, and typically moves a centre by 0.1 eV, or by 0.3 for an early metal's d and 0.7 for a metal's p."}, "notes": ["Our DFT code projects the states on free atoms' orbitals, made orthogonal by Löwdin's method, and our own script averages over energy, so counts and shares are approximate.", "A shell's centre is the mean energy of the middle 80% of its filled states, over all its element's atoms, and its marks are the means around their 10% and 90% points. Its count includes its share of the bonds, so a formally empty shell has one too.", "Energies are from the Fermi level, and states are counted down to −17 eV. A shell may have gaps between its marks, so its centre is a mean and needn't be a level. Weight in a distant band can pull a mark far out, and the centre too.", "Densities of states are of both spins, and are converged to about 5%, except beside narrow peaks and in dips. Those at the Fermi level are averaged over about 0.1 eV, so beside a steep edge they take in its tail.", "The rest of the states lies in shells that aren't named, such as most elements' outer s, or in no orbital, as between the atoms. Most metals' empty p shells aren't projected on, so their neighbours' counts and shares take in part of that weight.", "The d shell of Y is wide enough to take in part of the neighbours' states, so its weight in the filled states and at the Fermi level can be too high.", "These states are calculated without spin–orbit coupling, which would split Sn 5p.", "The remaining notes are on the crystal's structure and ground state.", "The measured crystal that matches it was made under high pressure, and may be only metastable at normal pressure.", "A real form can lie above another if it is made at high pressure or temperature. DFT can also misrank two forms, as r²SCAN puts rutile above anatase, and hcp Co above bcc.", "r²SCAN puts grey tin, the reference for Sn, about 0.1 eV per atom too far below white tin, the metal (against the real difference in Mehl et al., arXiv:2010.07168). So a metal's formation energy can be about 0.1 eV too high for each Sn atom, as our fit to measured intermetallics also finds, with a wide scatter. That changes its energy above the hull only where elemental Sn is a competing phase."], "caution": "The crystal's structure or ground state is in some doubt; see the notes after the results.", "structure": {"cell": {"a": 4.696}, "sites": [["Y", "1a", 0, 0, 0], ["Sn", "3c", 0, 0.5, 0.5]], "relaxed_in": "r²SCAN", "starting_structure": "a measured one from the Crystallography Open Database"}, "values": {"filled_shells": {"Y 4d": {"electrons_per_atom": 2.2, "centre_eV": -2.97, "lower_mark_eV": -7.6, "upper_mark_eV": -0.5}, "Sn 5s": {"electrons_per_atom": 1.5, "centre_eV": -7.18, "lower_mark_eV": -10.1, "upper_mark_eV": -2.1}, "Sn 5p": {"electrons_per_atom": 2.5, "centre_eV": -3.32, "lower_mark_eV": -8.1, "upper_mark_eV": -0.8}}, "states_at_the_fermi_level_per_eV_per_atom": 0.6, "mean_states_per_eV_per_atom_in_ranges_from_the_fermi_level": {"−1.5 to 0 eV": 0.43, "−0.3 to 0 eV": 0.52, "0 to 0.3 eV": 0.47, "0 to 1.5 eV": 0.59}, "shares_at_the_fermi_level_percent": {"Sn 5p": 55, "Y 4d": 24, "Sn 5s": 14, "the rest": 6}, "states_at_the_fermi_level_per_eV_per_atom_of_its_element": {"Y 4d": 0.59, "Sn 5s": 0.12, "Sn 5p": 0.45}}, "ground_state": {"method": "r²SCAN", "program": "our DFT code", "energy_above_hull_meV_per_atom": 82, "magnetic_order": "none"}, "notes_on_the_results": {"notes": ["Within 1.5 eV of the Fermi level the density of states, per eV and atom and averaged over about 0.1 eV, is highest (0.81) at the upper end of that range. Within 1.5 eV of the Fermi level it is lowest (0.21) at −0.70 eV.", "The remaining notes are on the crystal's structure and ground state.", "Another structure of this formula, one built by analogy with a form of YGe₃, in space group Cmcm, lies 77 meV per atom below the crystal."]}, "run_times": {"this_property": ["Our DFT code, r²SCAN single point with density of states (4 atoms, 8×8×8 k-mesh, 14×14×14 k-mesh for the density of states): 12 s on 4 vCPUs (AMD EPYC)."]}}